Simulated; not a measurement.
{"formula": "C14H15AlBCl4NO2", "space_group": "P-1", "property": "spin–orbit splittings at the band edges", "method": {"name": "r²SCAN with spin–orbit coupling", "program": "dft", "known_error": "In our tests on 11 semiconductors with no atom heavier than tellurium, r²SCAN's split-off energies were typically 5% under the measured ones (in Carrier and Wei, arXiv:cond-mat/0403409), while its gaps are usually too narrow, and its spin splittings have had only one test against measurement (Sakano et al., arXiv:1205.3005)."}, "notes": ["The bands, and so the gap, were made self-consistent with spin–orbit coupling, with no atom moved.", "The crystal has an inversion, which with time reversal keeps every level twofold, so no band's spins are split.", "Coordinates of k are in the reciprocal axes of the conventional cell.", "The remaining notes are on the crystal's structure and ground state.", "In a crystal of molecules, the gap in r²SCAN+rVV10 was typically 35 to 45% narrower than by G₀W₀ in our tests."], "values": {"r²SCAN_gap_without_the_coupling_eV": 3.27, "r²SCAN_gap_with_the_coupling_eV": 3.27, "valence_top_at": "zone-boundary point k = (0.5, 0, 0)", "conduction_bottom_at": "near k = (0.42, 0.5, 0.33)", "valence_spin_splitting_meV": 0, "valence_spin_splitting_coefficient_α_eV_Å": 0, "conduction_spin_splitting_meV": 0, "conduction_spin_splitting_coefficient_α_eV_Å": 0}, "structure": {"cell": {"a": 6.794, "b": 7.574, "c": 17.207, "alpha": 84.74, "beta": 85.98, "gamma": 79.06}, "sites": [["N", "2i", 0.1982, 0.0992, 0.3332], ["H", "2i", 0.0271, 0.9411, 0.408], ["H", "2i", 0.099, 0.5805, 0.8695], ["H", "2i", 0.1055, 0.2178, 0.3469], ["H", "2i", 0.1799, 0.8472, 0.7041], ["H", "2i", 0.1829, 0.5035, 0.1952], ["H", "2i", 0.2238, 0.0158, 0.4527], ["H", "2i", 0.2871, 0.8142, 0.1046], ["H", "2i", 0.2824, 0.8384, 0.3883], ["H", "2i", 0.3133, 0.9546, 0.8184], ["H", "2i", 0.4184, 0.919, 0.2167], ["H", "2i", 0.4162, 0.233, 0.2729], ["H", "2i", 0.3872, 0.7409, 0.9779], ["H", "2i", 0.4322, 0.1996, 0.3765], ["H", "2i", 0.4694, 0.5749, 0.8577], ["H", "2i", 0.5113, 0.013, 0.3192], ["Al", "2i", 0.1953, 0.4399, 0.6246], ["B", "2i", 0.1026, 0.156, 0.9339], ["C", "2i", 0.0236, 0.0807, 0.8647], ["C", "2i", 0.0546, 0.3845, 0.1073], ["C", "2i", 0.08, 0.9223, 0.7465], ["C", "2i", 0.1036, 0.2932, 0.041], ["C", "2i", 0.1255, 0.0419, 0.2624], ["C", "2i", 0.1533, 0.9838, 0.8102], ["C", "2i", 0.1828, 0.8888, 0.1457], ["C", "2i", 0.1812, 0.9626, 0.4011], ["C", "2i", 0.2141, 0.4303, 0.1431], ["C", "2i", 0.2587, 0.9489, 0.2092], ["C", "2i", 0.3005, 0.2489, 0.0108], ["C", "2i", 0.4058, 0.1392, 0.3241], ["C", "2i", 0.4115, 0.3853, 0.113], ["C", "2i", 0.4595, 0.2925, 0.0456], ["O", "2i", 0.0218, 0.7667, 0.0058], ["O", "2i", 0.3024, 0.1616, 0.9437], ["Cl", "2i", 0.1217, 0.5397, 0.3488], ["Cl", "2i", 0.2324, 0.6925, 0.5635], ["Cl", "2i", 0.3059, 0.2171, 0.5561], ["Cl", "2i", 0.346, 0.4078, 0.732]], "relaxed_in": "r²SCAN+rVV10", "starting_structure": "a measured one from the Crystallography Open Database"}, "ground_state": {"method": "r²SCAN+rVV10", "program": "dft", "energy_above_hull_meV_per_atom": 172, "magnetic_order": "none"}, "notes_on_the_results": {"notes": ["Without the coupling, neither edge is a threefold level that lies clear of the other bands, so no split-off energy is given."]}, "run_times": {"this_property": ["r²SCAN single point, 2 runs (76 atoms): 12 s (12 k-points) and 19 s (50 k-points) on 16 vCPUs.", "r²SCAN single point with band energies, 2 runs (76 atoms, 12 k-points): 21 s (bands at 45 k-points) and 24 s (bands at 59 k-points) on 16 vCPUs (AMD EPYC).", "r²SCAN+SOC single point with band energies (76 atoms, 12 k-points, with a search for the band edges over many further k-points): 62 s on 16 vCPUs (Intel Xeon).", "Together these used 37 vCPU-minutes."]}}